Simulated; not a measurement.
{"formula": "Ti2O", "space_group": "P-3m1", "property": "core-level shift in X-ray photoemission", "of": {"line": "Ti 2p", "reference": "titanium, in space group 194"}, "method": {"name": "r²SCAN without spin–orbit coupling, with a core electron lifted to the Fermi level on one atom in a supercell of 54 atoms, and the valence electrons relaxed (ΔSCF). Our own script subtracts the reference crystal's result", "program": "VASP 6.6.1", "known_error": "In our tests on 43 lines of metals it missed the measured shifts by 0.3 eV on average, and Pd's and Pt's in intermetallics were about 0.6 too high."}, "notes": ["A positive shift is a higher binding energy than the reference's. The initial-state part is from the level's depth in the ground state, and the screening part is positive where the hole is screened less well than in the reference. Satellites, vibrations and surfaces are left out.", "The level's depth is from the crystal's own cell, and the screening part from two runs of the supercell with the same settings, with the hole and without. There the hole's atom is a species of its own, and the others may have softer PAW files.", "The reference was calculated at its measured structure.", "The remaining notes are on the crystal's structure and ground state.", "A real form can lie above another if it is made at high pressure or temperature. DFT can also misrank two forms, as r²SCAN puts rutile above anatase, and hcp Co above bcc."], "caution": "The crystal's structure or ground state is in some doubt; see the notes after the results.", "structure": {"cell": {"a": 2.952, "c": 4.813}, "sites": [["Ti", "2d", "1/3", "2/3", 0.2688], ["O", "1a", 0, 0, 0]], "relaxed_in": "r²SCAN", "starting_structure": "a calculated one from the Materials Project"}, "values": {"binding_energy_from_the_fermi_level_eV": 454.16, "binding_energy_shift_eV": 0.36, "initial_state_part_eV": 0.35, "screening_part_eV": 0.02, "counted_from": "the Fermi level", "reference_counted_from": "the Fermi level"}, "ground_state": {"method": "r²SCAN", "program": "our DFT code", "energy_above_hull_meV_per_atom": 6, "magnetic_order": "none"}, "notes_on_the_results": {"notes": ["The remaining notes are on the crystal's structure and ground state.", "The crystal lies 6 meV per atom above another structure of this formula, one built by analogy with a form of Ti₆O₂N, in space group Pnnm."]}, "run_times": {"this_property": ["VASP, r²SCAN ground state with its core levels, 2 runs (6,776 k-points): 37 s (2 atoms) and 64 s (3 atoms) on 16 vCPUs (AMD EPYC).", "VASP, r²SCAN ΔSCF core-level binding energy from a ground state and a core-hole run, 2 runs: 8.3 min (36 atoms, 4×4×4 k-mesh) and 19 min (54 atoms, 48 k-points) on 16 vCPUs (AMD EPYC).", "Together these used 7.6 vCPU-hours.", "Its runs, timed or not, include those on its reference."]}}